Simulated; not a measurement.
{"material": "amorphous Y₃₉Hf₃₁Zr₃₀ oxide", "nominal_atomic_percent": {"Hf": 11.05, "O": 64.35, "Y": 13.9, "Zr": 10.7}, "how_its_cells_were_made": "The learned potential PET-MAD-S 1.6 cooled 6 melts of about 100 atoms (starting temperature 4300 to 4500 K) at 96 to 290 K/ps, with its pressure corrected to DFT's, to 45% of their starting temperature, and then to 300 K in a few ps. VASP, in r²SCAN+rVV10 without spin, then relaxed each glass's atoms and volume at 0 K. Springs kept the hot anions from pairing. So fast a quench leaves more disorder than a real glass has, and the composition may really crystallise or unmix.", "cell": "Number 5 of 6. One cell's values scatter about the glass's.", "atoms_in_the_cell": {"Hf": 11, "O": 65, "Y": 14, "Zr": 11}, "structure": {"method": "A learned potential's quench, last relaxed in r²SCAN+rVV10 by our DFT code.", "cubic_cell_side_angstrom": 10.876, "positions_angstrom": {"Hf": [[4.93, 1.94, 10.28], [2.52, 6.96, 9.73], [6.14, 3.84, 1.95], [5.66, 0.75, 2.26], [3.7, 9.49, 8.32], [2.4, 2.61, 1.3], [8.89, 5.56, 2.11], [3.88, 10.48, 5.17], [5.96, 9.63, 10.43], [0.94, 9.85, 6.84], [1.54, 1.68, 4.38]], "O": [[9.0, 0.99, 1.97], [9.22, 3.33, 5.11], [6.66, 5.53, 8.52], [0.91, 2.85, 8.78], [9.27, 2.46, 9.82], [5.38, 0.35, 6.27], [10.6, 0.24, 8.06], [9.75, 9.67, 6.18], [0.93, 2.85, 5.91], [4.43, 2.55, 1.43], [0.54, 6.34, 9.97], [8.73, 4.77, 0.27], [2.18, 3.52, 3.47], [3.45, 7.47, 3.53], [9.65, 4.81, 8.73], [8.68, 6.91, 6.9], [0.52, 2.01, 0.66], [6.76, 2.09, 9.25], [4.62, 0.09, 0.62], [9.95, 8.26, 8.96], [2.08, 7.4, 0.9], [7.83, 1.13, 5.9], [7.25, 9.3, 7.22], [7.93, 3.36, 7.46], [2.41, 0.3, 7.84], [9.93, 10.45, 0.1], [4.6, 7.61, 7.74], [2.92, 1.86, 10.29], [1.98, 0.98, 2.55], [10.52, 1.55, 3.77], [1.45, 10.07, 0.7], [5.53, 8.25, 1.42], [7.02, 10.42, 1.03], [4.03, 8.59, 10.16], [8.01, 3.64, 2.77], [6.78, 7.98, 9.6], [1.62, 10.69, 5.14], [1.81, 8.88, 8.85], [7.2, 0.15, 3.53], [10.43, 9.45, 2.96], [10.59, 5.11, 6.39], [4.62, 4.89, 3.07], [0.63, 7.85, 6.45], [6.12, 6.34, 5.79], [4.55, 2.92, 8.32], [6.01, 4.19, 10.8], [10.75, 4.76, 2.33], [5.81, 3.57, 6.01], [2.05, 4.43, 0.71], [2.09, 6.13, 7.91], [6.79, 5.86, 2.04], [5.36, 9.06, 4.97], [4.19, 10.59, 3.21], [3.43, 1.78, 5.29], [7.83, 8.45, 4.2], [9.13, 5.84, 4.17], [9.25, 7.44, 1.46], [3.38, 4.76, 5.93], [4.05, 5.77, 9.87], [7.69, 10.55, 9.47], [1.04, 6.26, 4.28], [5.01, 0.0, 9.04], [3.0, 9.09, 6.39], [5.83, 2.42, 3.54], [6.72, 2.0, 0.93]], "Y": [[2.55, 6.93, 5.79], [0.0, 8.3, 0.19], [2.27, 5.8, 2.46], [4.56, 5.14, 7.8], [1.05, 0.66, 9.82], [10.87, 4.1, 10.59], [7.92, 5.0, 5.92], [5.63, 7.22, 3.66], [8.34, 9.32, 2.29], [5.86, 6.47, 10.87], [2.56, 2.47, 7.49], [3.36, 9.17, 1.56], [9.94, 7.84, 4.84], [10.09, 2.92, 7.39]], "Zr": [[7.06, 10.08, 5.36], [6.37, 2.01, 7.18], [7.76, 3.99, 9.49], [10.63, 6.44, 7.98], [4.3, 3.56, 4.59], [6.68, 7.4, 7.53], [9.02, 9.77, 8.18], [0.02, 4.49, 4.48], [8.34, 1.02, 10.86], [0.09, 0.29, 1.97], [8.46, 1.94, 3.83]]}}, "density": {"method": "The volume that VASP's r²SCAN+rVV10 gave after the learned potential's quench.", "known_error": "It was 4% from the measured density (root mean square) in 45 oxide glasses and dense films.", "g_per_cm3": 6.78}, "thermal_conductivity": {"method": "Calculated by the harmonic theory of Allen and Feldman, in r²SCAN+rVV10 without spin, by our plane-wave PAW DFT code. That relaxed the cell's atoms again at its volume, to 0.003 eV/Å, and found its force constants by perturbation theory, at 500 eV and Γ. They were interpolated to 4×4×4 wavevectors, with the long-ranged forces of the Born charges. A mode's diffusivity sums its couplings to the others by the heat flux, and we gave that sum's delta function a Gaussian's standard deviation of 1.1 meV, which is four spacings of the lower half of the modes. The modes have Bose–Einstein statistics, and the structure is frozen at every temperature. Anharmonicity, the long free paths of sound waves, any electrons' heat and a film's interfaces are left out.", "known_error": "It usually reads low, and it failed its check on films. For about 55 bulk oxide glasses at room temperature, it gave a median 0.8 of the measured value, and 0.65 to 1.1 for eight in ten. About a quarter of those were measured as diffusivities, which we multiplied by our own heat capacities. For 19 oxide and nitride films the median was 0.8 too, but that range was 0.5 to 1.6, and it predicted the changes between one laboratory's films no better than assuming none. In–Zn and In–Ga–Zn oxides read 0.45 to 0.75, and no oxide of Hf or Zr could be checked. Other temperatures are nearly unchecked, and the cold values can be much lower still, as Si₃N₄'s was at 100 K.", "at_300_k_w_per_m_k": 0.952, "along_x_y_and_z_at_300_k_w_per_m_k": [0.988, 0.914, 0.955], "by_temperature_w_per_m_k": {"100 K": 0.465, "150 K": 0.654, "200 K": 0.791, "250 K": 0.886, "300 K": 0.952, "400 K": 1.03, "500 K": 1.08, "600 K": 1.1}}, "dielectric_response": {"method": "Perturbation theory in r²SCAN+rVV10 by our DFT code, on a shifted 2×2×2 mesh, with the ions' part from the harmonic modes at Γ. One soft mode can dominate that part in a cell.", "known_error": "These weren't themselves checked against measurements. In 356 oxide cells both constants were a median 2% above those of a method in VASP, whose static constant erred by about 25% against measured oxides. That one was 1.6 to 1.8 times too high for five of nine films with much La or Zr, and only 0.4 to 0.6 of the four highest measured constants, those of Nb₂O₅, SrTa₂O₆, LaLuO₃ and a bismuth borate.", "electronic_dielectric_constant": 4.41, "static_dielectric_constant": 26.7, "mean_born_charges_e": {"Hf": 4.81, "O": -2.51, "Y": 3.86, "Zr": 5.11}}, "notes_on_the_results": {"remarks": ["2 of the 6 melts showed Bragg peaks at first, and ended amorphous only when cooled again, faster."]}, "run_times": ["r²SCAN+rVV10 relaxation, perturbation theory with a field and Allen–Feldman sums in our DFT code (101 atoms): 704 s on 16 vCPUs (AMD EPYC)."]}